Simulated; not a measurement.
{"formula": "Hf2SbAs", "space_group": "P6_3/mmc", "property": "Mössbauer parameters", "of": {"nucleus": "121Sb"}, "method": {"name": "r²SCAN", "program": "dft", "known_error": "In our tests its isomer shifts missed 16 measured ones by 0.5 mm/s on average, and its quadrupole couplings missed 83 measured ones of various elements, three of them Sb's, by 10% in the median."}, "notes": ["The parameters are for atoms at rest. Velocities are for the γ ray of 37.13 keV. The coupling is eQVzz, for the ground level's tabulated quadrupole moment Q of −543 mb (Stone, IAEA, INDC(NDS)-0833, 2021).", "The isomer shift is against InSb, from the density at the nucleus by a straight line that is fitted to the measured shifts of 16 sites. In our tests that line put InSb itself at +0.47 mm/s, and not at zero. How well it ranks similar crystals hasn't been tested.", "Spin–orbit coupling is left out, which can move the gradients at and beside Hf and Sb. In our tests it moved some heavy elements' by next to nothing, and Bi's in Bi₂Se₃ by over half."], "values": {"sites": {"Sb": {"isomer_shift_mm_per_s": 1.75, "quadrupole_coupling_mm_per_s": 1.15, "Vzz_1e21_V_per_m2": -2.62, "asymmetry": 0, "Vzz_axis": "along c"}}}, "structure": {"cell": {"a": 3.903, "c": 13.131}, "sites": [["Hf", "4f", "1/3", "2/3", 0.6075], ["Sb", "2c", "1/3", "2/3", 0.25], ["As", "2a", 0, 0, 0]], "relaxed_in": "r²SCAN", "starting_structure": "a calculated one from the Alexandria database"}, "ground_state": {"method": "r²SCAN", "program": "dft", "energy_above_hull_meV_per_atom": 0, "magnetic_order": "none"}, "notes_on_the_results": {"notes": ["By Löwdin's projections, Sb's valence shell holds 1.50 s and 3.73 p electrons, of which the p orbital along the axis of Vzz holds 1.28 electrons, and the two across it 1.23 each on average. These counts move charge from anions to cations, so they compare only between sites with like neighbours, and to about 0.03 electron. In our tests an imbalance of under 0.2 electron followed the gradient poorly. In a few test crystals an s electron was worth about −19 mm/s of shift, and a p electron +1."]}, "run_times": {"this_property": ["r²SCAN single point with electric field gradients (8 atoms, 3,087 k-points): 18 s on 16 vCPUs (AMD EPYC).", "r²SCAN single point with electric field gradients (8 atoms, 1,280 k-points): 27 s on 4 vCPUs (AMD EPYC).", "r²SCAN single point (8 atoms, 676 k-points): 27 s on 4 vCPUs (AMD EPYC).", "Together these used 8.4 vCPU-minutes."]}}